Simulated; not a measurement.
{"formula": "Li2SrSnO4", "space_group": "I-42m", "property": "Bader charges", "method": {"name": "r²SCAN, with Bader's analysis of the density", "program": "our DFT code", "known_error": "In our tests on over 100 crystals, our DFT code's and VASP's mean charges of an element differed by 0.01 e in the median, and by about 0.3 e at most, in perchlorates, where our DFT code's match a calculation with all the electrons."}, "notes": ["A Bader charge is not an oxidation state: in a salt it's usually smaller, and in an alloy it also counts how the atoms share the space.", "Our own script averages the atoms' charges, and gives any maximum of the density on a bond between two like atoms of a non-metal or metalloid to those atoms.", "The values leave out spin–orbit coupling.", "The remaining notes are on the crystal's structure and ground state.", "The gap in r²SCAN is typically 20 to 30% too narrow, by our tests."], "structure": {"cell": {"a": 5.419, "c": 6.913}, "sites": [["Li", "4d", 0, 0.5, 0.25], ["Sr", "2a", 0, 0, 0], ["Sn", "2b", 0, 0, 0.5], ["O", "8i", 0.2095, 0.2095, 0.336]], "relaxed_in": "r²SCAN", "starting_structure": "a calculated one, made by putting other elements into a structure from the Materials Project or the Crystallography Open Database and relaxing it with the learned potential PET-OMat"}, "values": {"mean_charges_e": {"Li": 0.89, "Sr": 1.6, "Sn": 2.33, "O": -1.43}, "mean_basin_volumes_Å3": {"Li": 3.3, "Sr": 16.4, "Sn": 12.5, "O": 16.5}}, "ground_state": {"method": "r²SCAN", "program": "our DFT code", "energy_above_hull_meV_per_atom": 48, "magnetic_order": "none"}, "run_times": {"this_property": ["Our DFT code, r²SCAN single point with Bader charges (8 atoms, 7×7×7 k-mesh): 13 s on 4 vCPUs (Intel Xeon)."]}}